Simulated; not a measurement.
{"formula": "VW4Ir5", "space_group": "P4/mmm", "property": "Bader charges", "method": {"name": "r²SCAN, with Bader's analysis of the density", "program": "our DFT code", "known_error": "In our tests on over 100 crystals, our DFT code's and VASP's mean charges of an element differed by 0.01 e in the median, and by about 0.3 e at most, in perchlorates, where our DFT code's match a calculation with all the electrons."}, "notes": ["Sites are numbered by element in the order of the structure's list, and are given only where an element's atoms differ by 0.05 e or more.", "A Bader charge is not an oxidation state: in a salt it's usually smaller, and in an alloy it also counts how the atoms share the space.", "Our own script averages the atoms' charges, and gives any maximum of the density on a bond between two like atoms of a non-metal or metalloid to those atoms.", "Electrons between the atoms, as in an electride, count as an atom's unless the density has a maximum there.", "The values leave out spin–orbit coupling.", "The remaining notes are on the crystal's structure and ground state.", "r²SCAN can give a metal moments that are too large, or that the real one lacks, and can choose the wrong order."], "caution": "The crystal's structure or ground state is in some doubt; see the notes after the results.", "structure": {"cell": {"a": 2.757, "c": 19.276}, "sites": [["V", "1a", 0, 0, 0], ["W", "2g", 0, 0, 0.1956], ["W", "2g", 0, 0, 0.3985], ["Ir", "1d", 0.5, 0.5, 0.5], ["Ir", "2h", 0.5, 0.5, 0.0949], ["Ir", "2h", 0.5, 0.5, 0.297]], "relaxed_in": "r²SCAN", "starting_structure": "a calculated one from the Alexandria database"}, "values": {"mean_charges_e": {"V": 1.19, "W": 0.91, "Ir": -0.97}, "charges_of_unlike_sites_e": {"Ir1": -0.91, "Ir2": -1.05, "Ir3": -0.91}, "mean_basin_volumes_Å3": {"V": 9.2, "W": 13.1, "Ir": 17.0}}, "ground_state": {"method": "r²SCAN", "program": "our DFT code", "energy_above_hull_meV_per_atom": 18, "magnetic_order": "antiferromagnetic"}, "notes_on_the_results": {"notes": ["The remaining notes are on the crystal's structure and ground state.", "In its magnetic order, a distortion shifts atoms by up to 0.01 Å, which is averaged out in the structure that is given."]}, "run_times": {"this_property": ["Our DFT code, r²SCAN single point with Bader charges (40 atoms, 225 k-points, spin-polarised): 6.7 min on 16 vCPUs (AMD EPYC)."]}}